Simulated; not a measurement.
{"formula": "SrAmVO4", "space_group": "I4mm", "property": "band gap", "method": {"name": "HSE06, without phonons or spin–orbit coupling", "program": "our DFT code", "known_error": "We have no test on such magnets, and in our tests on four magnetic dioxides of actinides HSE06 missed the measured gap by 0.3 eV on average."}, "notes": ["The least direct gap is taken within one spin.", "With americium this gap may depend on the code: in our one test, of its diiodide, VASP's was 0.4 eV narrower than our DFT code's.", "HSE06's band edges were sought on its k-mesh, at points where the ground state's bands lie at or near their edges, and where its own levels pointed to a narrower gap. So a place that symmetry doesn't fix is usually taken from those bands, and is only rough.", "HSE06 can hold up moments and open a false gap in a compound that is really a metal, as many with one d electron or a mixed valence are.", "HSE06 with spin–orbit coupling isn't set up here for magnets.", "Spin–orbit coupling, which is left out, splits a partly filled f shell, and may change this gap markedly.", "Coordinates of k are in the reciprocal axes of the conventional cell.", "The remaining notes are on the crystal's structure and ground state.", "Nearly all the compounds of Am from which the hull is built are copies of like elements' compounds, so a missing competing phase is likelier than usual.", "A partly filled 5f shell has several states in r²SCAN, and a calculation can end in one that is up to 0.1 eV per atom above the lowest, with another gap and another ranking of the magnetic orders. In our tests against measurement, r²SCAN bound trivalent americium too weakly, by about 0.8 eV for each Am atom, and tetravalent by 0.4. So it can make americium divalent where it really isn't.", "The ground state's moments on americium are the spins alone, without the orbital moments that spin–orbit coupling brings. In trivalent americium, the usual kind, the orbital moment cancels the spin, so americium may really have no moment.", "r²SCAN puts the filled 5f levels of americium too high and the empty ones too low, which can close a gap, and then makes its magnetic order unreliable.", "r²SCAN+U can choose the wrong magnetic order, or give one to a crystal that really has none."], "caution": "Some of these results are doubtful; see the notes after them.", "structure": {"cell": {"a": 3.818, "c": 12.549}, "sites": [["Sr", "2a", 0, 0, 0], ["Am", "2a", 0, 0, 0.2901], ["V", "2a", 0, 0, 0.6433], ["O", "2a", 0, 0, 0.477], ["O", "2a", 0, 0, 0.8076], ["O", "4b", 0, 0.5, 0.1494]], "relaxed_in": "r²SCAN+U (U = 1 eV on V)", "starting_structure": "a calculated one, made by putting other elements into a structure from the Materials Project or the Crystallography Open Database, with its cell estimated from like compounds, by learned potentials and a fit to DFT's volumes"}, "values": {"band_gap_eV": 0.59, "gap_type": "indirect", "valence_top_at": "near k = (0.5, 0.5, 0.5)", "conduction_bottom_at": "zone-boundary point k = (0.5, 0, 0.5)", "least_direct_gap_eV": 0.77, "least_direct_gap_at": "zone-boundary point k = (0.5, 0.5, 0)", "band_gap_with_spin_orbit_eV": null, "sizes_of_the_largest_moments_within_atomic_spheres_μB": {"Am": 5.48, "V": 1.43}}, "ground_state": {"method": "r²SCAN+U", "program": "our DFT code", "energy_above_hull_meV_per_atom": 6, "band_gap_eV": 0.0, "band_gap_with_spin_orbit_eV": 0.0, "magnetic_order": "ferromagnetic"}, "notes_on_the_results": {"notes": ["Both edges belong to the majority spin.", "HSE06's state is the lower of two that were found with the d or f orbitals filled differently, by 75 meV per atom.", "The structure was relaxed as a metal's, since r²SCAN+U leaves it no gap.", "The remaining notes are on the crystal's structure and ground state.", "The V ions lie on a symmetry axis and, by a rough count from the net moment, may have their d level partly filled. Uniform strains that split it led to no clearly lower state, but no run started from a Jahn–Teller distortion that alternates from ion to ion. So r²SCAN+U could have missed a gap that needs such a distortion, or an order of the orbitals or charges.", "The crystal comes out as a metal with its U, which suits insulators: a U favours moments, and an order of charges or orbitals that would open a gap can be missed."]}, "run_times": {"this_property": ["Our DFT code, HSE06 single point with band energies, 3 runs (7 atoms, 147 k-points, spin-polarised): from 5.0 min (bands at 9 k-points) to 7.6 min (bands at 14 k-points) on 16 vCPUs, summing to 19 min.", "Our DFT code, PBEsol+U single point, 8 runs (7 atoms, 32 k-points, spin-polarised): 6 to 33 s each on 4 vCPUs (Intel Xeon), summing to 2.0 min.", "Our DFT code, PBEsol+U search for the lowest filling of the orbitals (7 atoms, 32 k-points, spin-polarised, light settings): 84 s on 4 vCPUs (Intel Xeon).", "Together these used 5.4 vCPU-hours."]}}